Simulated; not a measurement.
{"formula": "HfTi2Ni3PdAs4", "space_group": "Pm", "property": "electric field gradients and quadrupole couplings", "method": {"name": "r²SCAN", "program": "our DFT code", "known_error": "In our tests on 74 crystals, 83 quadrupole couplings of various elements lay typically 10% from the measured ones, and within 25% four times in five, though small ones can be far off."}, "notes": ["The gradients are for atoms at rest. Vzz is the tensor's principal value of largest size. A coupling is the size of eQVzz/h, for the isotope's tabulated quadrupole moment Q (Stone, IAEA, INDC(NDS)-0833, 2021). A site's number counts its element's sites in the structure's order.", "Spin–orbit coupling is left out, which can move the gradients at and beside Hf. In our tests it moved some heavy elements' by next to nothing, and Bi's in Bi₂Se₃ by over half."], "caution": "Some of these results are doubtful; see the notes after them.", "values": {"sites": {"Hf": {"Vzz_1e21_V_per_m2": -11.4, "asymmetry": 0.97, "isotope": "177Hf", "quadrupole_coupling_size_MHz": 925, "highest_NQR_line_MHz": 178}, "Ti1": {"Vzz_1e21_V_per_m2": -1.97, "asymmetry": 0.29, "isotope": "49Ti", "quadrupole_coupling_size_MHz": 11.8, "highest_NQR_line_MHz": 2.5}, "Ti2": {"Vzz_1e21_V_per_m2": -1.35, "asymmetry": 0.34, "isotope": "49Ti", "quadrupole_coupling_size_MHz": 8.06, "highest_NQR_line_MHz": 1.71}, "Ni1": {"Vzz_1e21_V_per_m2": 1.36, "asymmetry": 0.38, "isotope": "61Ni", "quadrupole_coupling_size_MHz": 5.32, "highest_NQR_line_MHz": 2.73}, "Ni2": {"Vzz_1e21_V_per_m2": 3.49, "asymmetry": 0.32, "isotope": "61Ni", "quadrupole_coupling_size_MHz": 13.7, "highest_NQR_line_MHz": 6.95}, "Ni3": {"Vzz_1e21_V_per_m2": -1.18, "asymmetry": 0.28, "isotope": "61Ni", "quadrupole_coupling_size_MHz": 4.6, "highest_NQR_line_MHz": 2.33}, "Pd": {"Vzz_1e21_V_per_m2": null}, "As1": {"Vzz_1e21_V_per_m2": 9.58, "asymmetry": 0.04, "Vzz_axis": "towards a neighbouring Ni", "isotope": "75As", "quadrupole_coupling_size_MHz": 72.0, "highest_NQR_line_MHz": 36.0}, "As2": {"Vzz_1e21_V_per_m2": 3.2, "asymmetry": 0.85, "Vzz_axis": "at 23° to its shortest bond (to Ni)", "isotope": "75As", "quadrupole_coupling_size_MHz": 24.1, "highest_NQR_line_MHz": 13.4}, "As3": {"Vzz_1e21_V_per_m2": -3.28, "asymmetry": 0.66, "Vzz_axis": "along b", "isotope": "75As", "quadrupole_coupling_size_MHz": 24.7, "highest_NQR_line_MHz": 13.2}, "As4": {"Vzz_1e21_V_per_m2": 13.4, "asymmetry": 0.83, "Vzz_axis": "at 51° to its shortest bond (to Ni)", "isotope": "75As", "quadrupole_coupling_size_MHz": 101, "highest_NQR_line_MHz": 55.7}}}, "structure": {"cell": {"a": 6.222, "b": 3.739, "c": 7.304, "beta": 90.93}, "sites": [["Hf", "1a", 0, 0, 0], ["Ti", "1b", 0.0705, 0.5, 0.3685], ["Ti", "1b", 0.5667, 0.5, 0.4953], ["Ni", "1a", 0.3992, 0, 0.2407], ["Ni", "1a", 0.8906, 0, 0.6249], ["Ni", "1b", 0.6876, 0.5, 0.1239], ["Pd", "1b", 0.1672, 0.5, 0.7464], ["As", "1a", 0.2903, 0, 0.5475], ["As", "1a", 0.7772, 0, 0.3154], ["As", "1b", 0.3087, 0.5, 0.0705], ["As", "1b", 0.7507, 0.5, 0.8025]], "relaxed_in": "r²SCAN", "starting_structure": "a calculated one from the Open Quantum Materials Database"}, "ground_state": {"method": "r²SCAN", "program": "our DFT code", "energy_above_hull_meV_per_atom": 15, "magnetic_order": "none"}, "notes_on_the_results": {"notes": ["In 10²¹ V/m², Vzz comes out as −3.76 (asymmetry 0.07) at Pd. That isn't given as a value, since it's what is left of large parts that cancel, on which our codes have disagreed.", "By Löwdin's projections, As1's p orbital along the axis of Vzz holds 1.25 electrons, and the two across it 1.34 each on average; As3's p orbital along the axis of Vzz holds 1.31 electrons, and the two across it 1.30 each on average; As4's p orbital along the axis of Vzz holds 1.18 electrons, and the two across it 1.32 each on average. These counts move charge from anions to cations, so they compare only between sites with like neighbours, and to about 0.03 electron. In our tests an imbalance of under 0.2 electron followed the gradient poorly.", "The gradient at Ni1, Ni2 and Ni3 is less sure than the known error says. In our repeats of gradients over 0.3 × 10²¹ V/m² that passed our other checks, our DFT code's and VASP's sizes differed by over a quarter at 17 of 48 sites of Ni and 12 of 44 of Ir, against 4% of all others.", "At Hf, Ti1, Ti2, Ni1, Ni2 and Ni3, a coarser mesh of k-points may change the gradient by up to a quarter, or by 0.04 × 10²¹ V/m² where it is small.", "Where the asymmetry is near 1, Vzz's sign and axis say little."]}, "run_times": {"this_property": ["Our DFT code, r²SCAN single point with electric field gradients, 2 runs (11 atoms): 29 s (512 k-points) and 60 s (1,080 k-points) on 16 vCPUs (AMD EPYC).", "Our DFT code, r²SCAN single point (11 atoms, 512 k-points): 41 s on 16 vCPUs (AMD EPYC).", "Together these used 35 vCPU-minutes."]}}